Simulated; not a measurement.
{"formula": "C15H14N4O5", "space_group": "P-1", "property": "effective masses", "method": {"name": "r²SCAN+rVV10 without spin–orbit coupling or phonons, as the bare bands' conductivity masses, averaged over each edge's carriers at 300 K", "program": "The DFT code and BoltzTraP2 26.3.1"}, "notes": ["A carrier's mass is the harmonic mean over directions.", "The distance to the next band is the least at one k-point, among the states within 0.1 eV of the edge.", "Values are capped at 50 mₑ. A heavier mass is only rough, and the interpolation's noise can make it far too light.", "Coordinates of k are in the reciprocal axes of the conventional cell.", "The remaining notes are on the crystal's structure and ground state.", "In a crystal of molecules, the gap in r²SCAN+rVV10 was typically 35 to 45% narrower than by G₀W₀ in our tests."], "caution": "Some of these results are doubtful; see the notes after them.", "values": {"electron_mass_mₑ": 7.3, "electron_masses_by_direction_mₑ": {"at 7° from the normal to the ac plane": 3.3, "at 11° from [101]": 16, "at 5° from [10−1]": 23}, "electron_density_of_states_mass_mₑ": 7.6, "effective_density_of_conduction_states_at_300_K_per_cm3": 5.3e+20, "conduction_bottom_at": "near k = (0.06, 0.54, −0.29)", "distance_to_the_next_conduction_band_eV": 0.13, "hole_mass_mₑ": 7.1, "hole_masses_by_direction_mₑ": {"at 19° from [111]": 3.2, "at 12° from c": 9.4, "at 15° from [1−10]": "over 50"}, "hole_density_of_states_mass_mₑ": 7.7, "effective_density_of_valence_states_at_300_K_per_cm3": 5.3e+20, "valence_top_at": "zone-boundary point k = (−0.5, 0.5, 0.5)", "distance_to_the_next_valence_band_eV": 0.29}, "structure": {"cell": {"a": 7.925, "b": 9.712, "c": 9.899, "alpha": 98.31, "beta": 106.05, "gamma": 101.99}, "sites": [["C", "2i", 0.0413, 0.4377, 0.3067], ["C", "2i", 0.0497, 0.8131, 0.809], ["C", "2i", 0.0927, 0.6816, 0.7837], ["C", "2i", 0.128, 0.1819, 0.2591], ["C", "2i", 0.1416, 0.8573, 0.4469], ["C", "2i", 0.1814, 0.9423, 0.9042], ["C", "2i", 0.2137, 0.4225, 0.3692], ["C", "2i", 0.2122, 0.3099, 0.9803], ["C", "2i", 0.2898, 0.9522, 0.5779], ["C", "2i", 0.2989, 0.5694, 0.0965], ["C", "2i", 0.3441, 0.4382, 0.085], ["C", "2i", 0.3828, 0.4667, 0.7395], ["C", "2i", 0.4135, 0.3304, 0.7218], ["C", "2i", 0.4242, 0.6882, 0.1945], ["C", "2i", 0.4256, 0.8748, 0.6507], ["H", "2i", 0.0146, 0.5424, 0.3272], ["H", "2i", 0.0737, 0.8032, 0.2414], ["H", "2i", 0.169, 0.0829, 0.2415], ["H", "2i", 0.1676, 0.5759, 0.0315], ["H", "2i", 0.2299, 0.6738, 0.8335], ["H", "2i", 0.2296, 0.9952, 0.6556], ["H", "2i", 0.2575, 0.4832, 0.6737], ["H", "2i", 0.3226, 0.5137, 0.4379], ["H", "2i", 0.3083, 0.9329, 0.9766], ["H", "2i", 0.309, 0.2432, 0.6437], ["H", "2i", 0.3691, 0.0419, 0.5474], ["H", "2i", 0.37, 0.1804, 0.0688], ["H", "2i", 0.395, 0.7927, 0.2066], ["H", "2i", 0.4297, 0.2637, 0.3938], ["O", "2i", 0.0035, 0.7802, 0.454], ["O", "2i", 0.0705, 0.32, 0.8952], ["O", "2i", 0.1779, 0.8666, 0.3254], ["O", "2i", 0.4511, 0.7747, 0.561], ["O", "2i", 0.4943, 0.089, 0.2197], ["N", "2i", 0.1413, 0.0633, 0.8978], ["N", "2i", 0.2553, 0.2963, 0.3449], ["N", "2i", 0.2592, 0.1839, 0.987], ["N", "2i", 0.4999, 0.5811, 0.8348]], "relaxed_in": "r²SCAN+rVV10", "starting_structure": "a measured one from the Crystallography Open Database"}, "ground_state": {"method": "r²SCAN+rVV10", "program": "dft", "energy_above_hull_meV_per_atom": 237, "magnetic_order": "none"}, "notes_on_the_results": {"notes": ["Holes, whose edge lies at the zone-boundary point k = (−0.5, 0.5, 0.5): 3.21 mₑ at 19° from [111], 9.37 at 12° from c and 290 at 15° from [1−10], with a harmonic mean of 7.11. Their density-of-states mass, with all bands and valleys, is 7.66 mₑ. At the edge's own wavevector, the next band lies 0.43 eV lower. Among the states within 0.1 eV of the edge, that vertical distance falls to about 0.29 eV.", "HSE06 puts the conduction bottom at zone-boundary point k = (0, 0.5, −0.5), so the electrons' masses may differ from these.", "The remaining notes are on the crystal's structure and ground state.", "Its volume ends 6% smaller than in the measured structure from which it began. The calculation leaves out thermal and zero-point expansion."], "on_the_method": {"known_error": "We have no test on crystals of molecules or on bands as narrow as its electrons' and holes', whose masses depend strongly on the functional, and whose real carriers often hop as small polarons."}}, "run_times": {"this_property": ["r²SCAN+rVV10 single point with band energies, 5 runs (76 atoms, 18 k-points): from 22 s (bands at 1 k-point) to 2.5 min (bands at 320 k-points) on 16 vCPUs (Intel Xeon), summing to 7.0 min.", "BoltzTraP2, band interpolation and Boltzmann transport (76 atoms, 4 bands, 304 irreducible k-points): 3 s on 4 vCPUs (Intel Xeon).", "Together these used 1.9 vCPU-hours."]}}